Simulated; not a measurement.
{"formula": "ZrGe2O6", "space_group": "C2/c", "property": "lattice thermal conductivity", "of": {"temperature_K": 300}, "method": {"name": "the phonons' Boltzmann equation by relaxation times, with three-phonon and isotope scattering, and wave-like tunnelling between branches, on forces from r²SCAN", "program": "The DFT code and phono3py 4.13, with our own scripts for the force constants", "known_error": "In our tests near 300 K, some in PBEsol, crystals that were too anharmonic for this method or had imaginary modes came out at 0.3 to 4 times the measured value."}, "notes": ["The crystal is taken as perfectly ordered, and any mixing of its elements on one kind of site, as in a solid solution, would usually lower the conductivity, and greatly if their masses differ widely.", "An element's sites are numbered in the order in which the structure lists them.", "Wavevectors q are in the reciprocal axes of the conventional cell.", "The remaining notes are on the crystal's structure and ground state.", "The gap in r²SCAN is typically 20 to 30% too narrow, by our tests."], "caution": "Some of these results are doubtful; see the notes after them.", "structure": {"cell": {"a": 10.239, "b": 9.358, "c": 5.659, "beta": 109.38}, "sites": [["Zr", "4e", 0, 0.1094, 0.25], ["Ge", "8f", 0.2014, 0.4182, 0.2507], ["O", "8f", 0.1159, 0.0618, 0.6303], ["O", "8f", 0.1339, 0.492, 0.9538], ["O", "8f", 0.1455, 0.2426, 0.23]], "relaxed_in": "r²SCAN", "starting_structure": "a calculated one from the Alexandria database"}, "values": {"conductivity_W_per_m_K": null}, "ground_state": {"method": "r²SCAN", "program": "dft", "energy_above_hull_meV_per_atom": 69, "magnetic_order": "none"}, "notes_on_the_results": {"notes": ["The conductivity isn't settled, since the fitted force constants give imaginary phonons, among them one of 9i cm⁻¹ at the zone-boundary point q = (1, 0, 0) (in the Brillouin zone of C2/c), with 64% of its kinetic energy on O (53% on O2), 21% on Ge and 15% on Zr, which may be the fit's error or a real instability.", "With the imaginary modes simply left out, phono3py gives 4.2 W/(m K) at 300 K, as a mean over directions, with principal values from 3.2 to 6.1. That is by relaxation times and tunnelling, and without four-phonon scattering. It may be far off, and counts as no value. In our test in DFT, five real crystals with modes of up to 110i cm⁻¹ came out at 0.3 to 1.9 times their measured conductivities.", "In its harmonic spectrum, by frozen waves, a mode at Γ or on the zone's boundary is too soft, beside the calculation's noise, to be sure of its frequency or that it's real."]}, "run_times": {"this_property": ["Drawing of randomly displaced supercells: 2 s on 4 vCPUs (Intel Xeon).", "r²SCAN single point, 20 runs: from 14 s (54 atoms, 4 k-points) to 31 s (90 atoms, 2 k-points) on 4 vCPUs (AMD EPYC), summing to 7.7 min.", "r²SCAN single point, 62 runs: from 7 s (54 atoms, 2×2×2 k-mesh) to 34 s (90 atoms, 2×2×2 k-mesh) on 16 vCPUs, summing to 16 min.", "r²SCAN DFPT permittivity and Born charges with their ground state (18 atoms, 36 k-points, further k-points of its own for the field's response): 20 s on 16 vCPUs (AMD EPYC).", "phono3py, harmonic phonons, after a fit of force constants to given forces (18 atoms, 350 q-points): 92 s on 16 vCPUs (Intel Xeon).", "phono3py, phonon Boltzmann transport by relaxation times with three-phonon scattering, after a fit of force constants to given forces (18 atoms, 350 q-points): 2.8 min on 16 vCPUs (Intel Xeon).", "Together these used 6.0 vCPU-hours."]}}